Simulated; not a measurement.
{"formula": "Cs3Ce2PuTe6", "space_group": "C2/m", "property": "magnetic ordering temperature, exchange couplings and magnons", "method": {"name": "r²SCAN+rVV10 fit to collinear orders' energies, with a classical Monte Carlo", "program": "The DFT code and UppASD 6.0.2", "known_error": "Our tests had too few crystals with such spins to give its error."}, "notes": ["These values belong to the calculated collinear order, which may well not be the real one, and another order would have others.", "The Curie–Weiss temperature is much rougher than an ordering temperature, and can have the wrong sign where couplings compete.", "The remaining notes are on the crystal's structure and ground state.", "r²SCAN leaves the 4f electron of trivalent Ce at the Fermi level, which can make an insulator a metal. A partly filled 4f shell has several states in r²SCAN, and a calculation can end in one that is up to 0.1 eV per atom above the lowest.", "A partly filled 5f shell has several states in r²SCAN, and a calculation can end in one that is up to 0.1 eV per atom above the lowest, with another gap and another ranking of the magnetic orders.", "Beside the open 4f shell of trivalent Ce, Eu or Yb, the gap in r²SCAN+rVV10 usually opens at the 4f levels, and was 4 to 8 times too narrow in our tests on five oxides.", "r²SCAN+rVV10 can choose the wrong magnetic order, or give one to a crystal that really has none."], "caution": "Some of these results are doubtful; see the notes after them.", "structure": {"cell": {"a": 8.097, "b": 13.989, "c": 9.235, "beta": 107}, "sites": [["Cs", "2a", 0, 0, 0], ["Cs", "4g", 0, 0.3318, 0], ["Ce", "4h", 0, 0.1665, 0.5], ["Pu", "2d", 0, 0.5, 0.5], ["Te", "4i", 0.2355, 0, 0.6961], ["Te", "8j", 0.2299, 0.3354, 0.6952]], "relaxed_in": "r²SCAN+rVV10", "starting_structure": "a calculated one from the Alexandria database"}, "values": {"curie_temperature_K": null}, "ground_state": {"method": "r²SCAN+rVV10", "program": "dft", "energy_above_hull_meV_per_atom": 0, "magnetic_order": "ferromagnetic", "kind_of_order_is_decided_in_this_method": false}, "notes_on_the_results": {"notes": ["The fit is too poor for any of the figures below to be given as a value. Such a misfit comes from couplings of more than two spins, from orbitals that are filled differently in different orders, or from longer couplings than could be fitted.", "The couplings are from the energies of collinear orders, with the relaxed crystal held. 23 runs were made, in cells of up to 24 atoms, of which 3 are left out, for moments that changed their sizes or directions. The k-meshes have 24 to 45 points.", "They are fitted to E = −Σ J e·e over pairs of unit vectors, so a positive J favours parallel spins. There are 8 couplings, out to 9.2 Å, which take in those of longer bonds. Of the couplings, 7 are too small to tell from none, and taken as none. The fit has no separate term for 4 bonds within that reach, the shortest at 8.10 Å, so their couplings are either missing or taken in by others. The fit misses the energies by 34 meV per spin, where those energies span 130 meV per spin. The spins are Ce 1.0 and Pu 5.0 μB, by the orders' net moments. Spin–orbit coupling is left out, and the functional describes the f moments of Ce and Pu badly, so what follows may be far from the truth.", "The chief couplings in meV, each with the first atom's number of such neighbours: Ce–Pu −22.9 (1 at 4.67 Å).", "All of one atom's couplings add up to: Ce −22.9, Pu −45.9 meV.", "Cooled in UppASD, the model ends in a spiral or canted state, 31 meV per spin below this order. In that state the Ce–Pu pairs at 4.67 Å that are parallel in this order have a mean cosine of −1.00. The gain is under twice what the fit misses its own energies by, so it doesn't show which state is really lower.", "In a classical Monte Carlo (UppASD) it is disordered even at a twenty-fifth of the 126 K of mean field, so no ordering temperature or magnons are given. Its couplings of over a twentieth of the strongest join the spins only into small groups. The Curie–Weiss temperature is −66 K for these classical spins.", "With the same couplings, quantum spins that all had one S would have mean-field and Curie–Weiss temperatures (S + 1)/S times as large as these classical ones. But the model's moments differ in size, and if the real spins do too, no such factor holds.", "The remaining notes are on the crystal's structure and ground state.", "The ground state's moments on plutonium are the spins alone, without the orbital moments that spin–orbit coupling brings. The real moments on plutonium, and their order, may be quite different, or they may vanish.", "The magnetic order is undecided, since the lowest states are too close to rank with confidence.", "Relaxing the crystal in its magnetic order failed or led to another order, so its structure is not its own minimum."]}, "run_times": {"this_property": ["r²SCAN+rVV10 single point, 23 runs (spin-polarised): from 2.2 min (12 atoms, 45 k-points) to 66 min (24 atoms, 30 k-points) on 16 vCPUs, summing to 7.6 h.", "r²SCAN+rVV10 single point, with its SCF unconverged (24 atoms, 30 k-points, spin-polarised): 8.5 min on 16 vCPUs (Intel Xeon).", "UppASD, classical Heisenberg Monte Carlo temperature scan with the model's ground state (6 spins and 4 couplings per cell, supercells of some thousands of spins): 21 s on 16 vCPUs (AMD EPYC).", "Together these used 123 vCPU-hours."]}}